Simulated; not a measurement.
{"formula": "La2Pt3ZnP4", "space_group": "P-4m2", "property": "plasma frequency and Fermi velocity", "method": {"name": "r²SCAN", "program": "The DFT code and BoltzTraP2 26.3.1", "known_error": "In our tests on 28 metals, its plasma frequencies missed the measured ones by 13% in the median and were mostly too high, most of all in the magnets Fe and FeSn, at 1.7 and 2.6 times the measured."}, "notes": ["BoltzTraP2 interpolated the bands from 1881 irreducible k-points. The sums over the Fermi surface are at 300 K, without spin–orbit coupling. The plasma frequency is Drude's, unscreened. All electrons are taken to have one mean free path λ, which isn't calculated. Correlations that make electrons heavier are left out."], "structure": {"cell": {"a": 4.379, "c": 9.445}, "sites": [["La", "2g", 0, 0.5, 0.2539], ["Pt", "1a", 0, 0, 0], ["Pt", "2g", 0, 0.5, 0.6095], ["Zn", "1b", 0.5, 0.5, 0], ["P", "1c", 0.5, 0.5, 0.5], ["P", "1d", 0, 0, 0.5], ["P", "2g", 0, 0.5, 0.8695]], "relaxed_in": "r²SCAN", "starting_structure": "a calculated one from the Alexandria database"}, "values": {"plasma_frequency_eV": 2.55, "rms_fermi_velocity_1e5_m_per_s": 4.63, "resistivity_times_mean_free_path_1e-16_ohm_m2": 40.0, "lowest_plasma_frequency_eV": 1.89, "highest_plasma_frequency_eV": 2.83, "resistivity_times_mean_free_path_along_best_axis_1e-16_ohm_m2": 33.5, "resistivity_times_mean_free_path_along_worst_axis_1e-16_ohm_m2": 65.3}, "ground_state": {"method": "r²SCAN", "program": "dft", "energy_above_hull_meV_per_atom": 132, "magnetic_order": "none"}, "notes_on_the_results": {"notes": ["The plasma frequency is 2.83 eV in the ab plane and 1.89 along c, with a root mean square of 2.55. On their own k-mesh, these sums have 0.21 states per eV and atom at the Fermi level.", "The resistivity times λ is 33.5 × 10⁻¹⁶ Ω m² in the ab plane and 65.3 along c, with a harmonic mean of 40.0."]}, "run_times": {"this_property": ["r²SCAN single point with band energies (10 atoms, 294 k-points, bands at 50 k-points): 28 s on 4 vCPUs (Intel Xeon).", "r²SCAN single point with band energies, 9 runs (10 atoms, 294 k-points): from 15 s (bands at 288 k-points) to 59 s (bands at 941 k-points) on 16 vCPUs, summing to 4.9 min.", "BoltzTraP2, band interpolation and Boltzmann transport, 5 runs (10 atoms, 6 bands): from 3 s (50 irreducible k-points) to 24 s (1,881 irreducible k-points) on 4 vCPUs (AMD EPYC), summing to 41 s.", "Together these used 83 vCPU-minutes."]}}